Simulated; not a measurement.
{"formula": "NbVO4", "space_group": "C2/c", "property": "effective masses", "method": {"name": "r²SCAN+U without spin–orbit coupling or phonons, as the bare bands' conductivity masses, averaged over each edge's carriers at 300 K", "program": "The DFT code and BoltzTraP2 26.3.1"}, "notes": ["A carrier's mass is the harmonic mean over directions.", "The distance to the next band is the least at one k-point, among the states within 0.1 eV of the edge.", "The masses are averaged over magnetic domains.", "The moments are held in their order, which a real crystal may have lost at 300 K. Another order, even of nearly the same energy, can halve or double a heavy mass.", "These masses can depend strongly on the U, and with the same U two codes differed by a quarter in one of our tests. Real carriers in such a crystal may hop as small polarons, which are left out.", "The remaining notes are on the crystal's structure and ground state.", "In our tests on oxides, the gap in r²SCAN with a U missed measured ones by 0.5 eV on average, and was about as often too wide as too narrow.", "r²SCAN+U can choose the wrong magnetic order, or give one to a crystal that really has none."], "caution": "Some of these results are doubtful; see the notes after them.", "structure": {"cell": {"a": 6.596, "b": 10.305, "c": 4.872, "beta": 132.5}, "sites": [["Nb", "4e", 0, 0.1314, 0.25], ["V", "4e", 0, 0.5975, 0.25], ["O", "8f", 0.199, 0.2905, 0.6786], ["O", "8f", 0.2384, 0.0357, 0.7364]], "relaxed_in": "r²SCAN+U (U = 1 eV on V)", "starting_structure": "a calculated one from the Materials Project"}, "values": {"electron_mass_mₑ": 3.3, "electron_masses_by_direction_mₑ": {"at 8° from the normal to the bc plane": 1.8, "along b": 4.8, "at 8° from c": 7.1}, "electron_density_of_states_mass_mₑ": 5.8, "effective_density_of_conduction_states_at_300_K_per_cm3": 3.5e+20, "distance_to_the_next_conduction_band_of_its_spin_eV": 0.01, "hole_mass_mₑ": 6.1, "hole_masses_by_direction_mₑ": {"at 7° from the normal to the bc plane": 5.2, "along b": 6.1, "at 7° from c": 7.4}, "hole_density_of_states_mass_mₑ": 8.7, "effective_density_of_valence_states_at_300_K_per_cm3": 6.5e+20, "distance_to_the_next_valence_band_of_its_spin_eV": 0.1}, "ground_state": {"method": "r²SCAN+U", "program": "dft", "energy_above_hull_meV_per_atom": 78, "magnetic_order": "antiferromagnetic"}, "notes_on_the_results": {"notes": ["The gap of these bands, 1.05 eV, is well under HSE06's, 2.19, but HSE06 can overstate the gaps of such compounds, so either may be the nearer.", "The magnetic cell is twice as large as the crystal's primitive cell. That folds the bands, so the next band can be the same one, brought from another wavevector.", "The remaining notes are on the crystal's structure and ground state.", "The crystal lies 78 meV per atom above another structure of this formula, one from OQMD in space group C2/m."], "on_the_method": {"known_error": "We have no test on magnets or on bands as narrow as its electrons' and holes', whose masses depend strongly on the functional and the U, and whose real carriers often hop as small polarons."}}, "run_times": {"this_property": ["r²SCAN+U single point with band energies, 6 runs (24 atoms, 180 k-points, spin-polarised): from 20 s (bands at 2 k-points) to 86 s (bands at 320 k-points) on 16 vCPUs (AMD EPYC), summing to 5.6 min.", "BoltzTraP2, band interpolation and Boltzmann transport (24 atoms, 12 bands, 646 irreducible k-points): 14 s on 4 vCPUs (AMD EPYC).", "Together these used 90 vCPU-minutes."]}}